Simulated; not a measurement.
{"formula": "CdZnO2", "space_group": "Pmn2_1", "property": "spin–orbit splittings at the band edges", "method": {"name": "r²SCAN with spin–orbit coupling", "program": "dft", "known_error": "In our tests on 11 semiconductors with no atom heavier than tellurium, r²SCAN's split-off energies were typically 5% under the measured ones (in Carrier and Wei, arXiv:cond-mat/0403409), while its gaps are usually too narrow, and its spin splittings have had only one test against measurement (Sakano et al., arXiv:1205.3005)."}, "notes": ["The bands, and so the gap, were made self-consistent with spin–orbit coupling, with no atom moved.", "Coordinates of k are in the reciprocal axes of the conventional cell.", "The remaining notes are on the crystal's structure and ground state.", "The gap of an oxide of Zn, Cd, In or tetravalent Sn in r²SCAN is often half the real one."], "caution": "Some of these results are doubtful; see the notes after them.", "values": {"r²SCAN_gap_without_the_coupling_eV": 0.38, "r²SCAN_gap_with_the_coupling_eV": 0.36, "valence_top_at": "near k = (0.01, 0, 0)", "conduction_bottom_at": "Γ", "valence_spin_splitting_meV": 8, "valence_spin_splitting_coefficient_α_eV_Å": 0.2, "conduction_spin_splitting_meV": 0, "conduction_spin_splitting_coefficient_α_eV_Å": 0.08}, "structure": {"cell": {"a": 3.366, "b": 6.925, "c": 4.734}, "sites": [["Cd", "2a", 0, 0.1399, 0], ["Zn", "2a", 0, 0.6143, 0.0076], ["O", "2a", 0, 0.3991, 0.7321], ["O", "2a", 0, 0.8571, 0.7968]], "relaxed_in": "r²SCAN", "starting_structure": "a calculated one from the Alexandria database"}, "ground_state": {"method": "r²SCAN", "program": "dft", "energy_above_hull_meV_per_atom": 66, "magnetic_order": "none"}, "notes_on_the_results": {"notes": ["r²SCAN's gap with the coupling, 0.36 eV, is well under HSE06's with spin–orbit coupling, 1.45, which can make the spin splittings many times too large.", "Without the coupling, the valence edge at Γ has three levels within 54 meV. With it, the second pair of levels there lies 42 meV lower than the first, and the third 73 meV lower. The closest fit to one threefold level has a split-off energy of 43 meV, with the reverse of the coupling's sign in p orbitals. That doesn't count as a value, since unrelated levels can fit so small an energy by chance.", "Without the coupling, the conduction edge isn't a threefold level that lies clear of the other bands, so it gets no split-off energy.", "Spins at the valence edge: the band's two branches lie 7.8 meV apart. The edge lies 0.026 Å⁻¹ from Γ, where time reversal makes them meet, and 2.5 meV higher than the band there. Near Γ they part by 2αk, with a linear coefficient α of 0.20 eV Å along [1 0 0], 0.14 along [0 1 0], and next to nothing at right angles to both. The spins circle round the point at right angles to k, in Rashba's pattern. Their component along any one axis makes up at most 58% of their squared length, with each direction of k weighted by its splitting squared. Rashba's pattern makes up 99% of the spins' squared length, with the same weights.", "Spins at the conduction edge: the band's two branches lie within 1 meV of each other. Near Γ they part by 2αk, with a linear coefficient α of 0.08 eV Å along [0 1 0], under 0.05 along [1 0 0], and next to nothing at right angles to both. The spins circle round the point at right angles to k, in Rashba's pattern. Their component along any one axis makes up at most 76% of their squared length, with each direction of k weighted by its splitting squared. Rashba's pattern makes up 93% of the spins' squared length, with the same weights.", "The remaining notes are on the crystal's structure and ground state.", "Another structure of this formula, one from Alexandria in space group Pna2_1, lies 25 meV per atom below the crystal."]}, "run_times": {"this_property": ["r²SCAN+SOC single point with band energies (8 atoms, 120 k-points, with a search for the band edges over many further k-points): 19 s on 16 vCPUs (AMD EPYC)."]}}